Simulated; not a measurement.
{"formula": "V4CrAl3", "space_group": "Pmmm", "property": "electric field gradients and quadrupole couplings", "method": {"name": "r²SCAN", "program": "dft", "known_error": "In our tests on 74 crystals, none a known magnet or with a U, 83 quadrupole couplings lay typically 10% from the measured ones, but small ones can be far off, and in four salts with nearly degenerate d orbitals Fe's Mössbauer splittings were mostly 1.6 to 3 times too large."}, "notes": ["The gradients are for atoms at rest. Vzz is the tensor's principal value of largest size. A coupling is the size of eQVzz/h, for the isotope's tabulated quadrupole moment Q (Stone, IAEA, INDC(NDS)-0833, 2021). A site's number counts its element's sites in the structure's order.", "The gradients are those of the magnetic state, whose order, uneven filling of the orbitals or slight distortion can give a site a gradient or an asymmetry that the structure's symmetry forbids. Where it makes a site's atoms differ, the largest is given. An NQR line leaves out the hyperfine field of that order, which would split it.", "The remaining notes are on the crystal's structure and ground state.", "r²SCAN puts the magnetic metals Cr, Fe and Co too low in energy beside many of their compounds, so one that has been made can seem unstable, most of all where that element is among its competing phases.", "r²SCAN can give a metal moments that are too large, or that the real one lacks, and can choose the wrong order.", "r²SCAN's large moments on V made several metals' volumes over 5% too large in our tests."], "caution": "Some of these results are doubtful; see the notes after them.", "structure": {"cell": {"a": 3.387, "b": 4.079, "c": 8.315}, "sites": [["V", "2q", 0, 0, 0.2483], ["V", "2t", 0.5, 0.5, 0.2574], ["Cr", "1b", 0.5, 0, 0], ["Al", "1d", 0.5, 0, 0.5], ["Al", "1e", 0, 0.5, 0], ["Al", "1g", 0, 0.5, 0.5]], "relaxed_in": "r²SCAN", "starting_structure": "a calculated one from the Alexandria database"}, "values": {"sites": {"V1": {"Vzz_1e21_V_per_m2": -1.42, "asymmetry": 0.08, "isotope": "51V", "quadrupole_coupling_size_MHz": 1.78, "highest_NQR_line_MHz": 0.381}, "V2": {"Vzz_1e21_V_per_m2": 1.75, "asymmetry": 0.4, "isotope": "51V", "quadrupole_coupling_size_MHz": 2.2, "highest_NQR_line_MHz": 0.463}, "Cr": {"Vzz_1e21_V_per_m2": 4.22, "asymmetry": 0.84, "isotope": "53Cr", "quadrupole_coupling_size_MHz": 15.3, "highest_NQR_line_MHz": 8.51}, "Al1": {"Vzz_1e21_V_per_m2": -2.55, "asymmetry": 0.47, "Vzz_axis": "along c", "isotope": "27Al", "quadrupole_coupling_size_MHz": 9.05, "highest_NQR_line_MHz": 2.61}, "Al2": {"Vzz_1e21_V_per_m2": 1.13, "asymmetry": 0.63, "Vzz_axis": "along a", "isotope": "27Al", "quadrupole_coupling_size_MHz": 4.02, "highest_NQR_line_MHz": 1.13}, "Al3": {"Vzz_1e21_V_per_m2": -2.33, "asymmetry": 0.04, "Vzz_axis": "along c", "isotope": "27Al", "quadrupole_coupling_size_MHz": 8.27, "highest_NQR_line_MHz": 2.48}}}, "ground_state": {"method": "r²SCAN", "program": "dft", "energy_above_hull_meV_per_atom": 81, "magnetic_order": "antiferromagnetic"}, "notes_on_the_results": {"notes": ["By Löwdin's projections, Al1's p orbital along the axis of Vzz holds 1.02 electrons, and the two across it 0.75 each on average; Al2's p orbital along the axis of Vzz holds 0.82 electrons, and the two across it 0.93 each on average; Al3's p orbital along the axis of Vzz holds 1.00 electrons, and the two across it 0.77 each on average. These counts move charge from anions to cations, so they compare only between sites with like neighbours, and to about 0.03 electron. In our tests such counts followed large changes of a gradient, but not always those of about 10%.", "At V1, V2 and Cr, a coarser mesh of k-points may change the gradient by up to a quarter, or by 0.04 × 10²¹ V/m² where it is small.", "Where the asymmetry is near 1, Vzz's sign and axis say little."]}, "run_times": {"this_property": ["r²SCAN single point with electric field gradients, 2 runs (16 atoms, spin-polarised): 60 s (396 k-points) and 2.6 min (840 k-points) on 16 vCPUs.", "r²SCAN single point (16 atoms, 396 k-points, spin-polarised): 65 s on 16 vCPUs (Intel Xeon).", "Together these used 75 vCPU-minutes."]}}